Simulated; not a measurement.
{"formula": "CaMg2Au2Al2", "space_group": "R-3m", "property": "orbital make-up of the electronic states", "method": {"name": "r²SCAN, with Löwdin's projections of the states", "program": "our DFT code", "known_error": "In our tests on 61 crystals, our DFT code and VASP agreed within 0.05 eV on a centre and 1 point on a share nine times in ten, but another choice of orbitals often changes a share by 10 to 60% of itself, and typically moves a centre by 0.1 eV, or by 0.3 for an early metal's d and 0.7 for a metal's p."}, "notes": ["Our DFT code projects the states on free atoms' orbitals, made orthogonal by Löwdin's method, and our own script averages over energy, so counts and shares are approximate.", "A shell's centre is the mean energy of the middle 80% of its filled states, over all its element's atoms, and its marks are the means around their 10% and 90% points. Its count includes its share of the bonds, so a formally empty shell has one too.", "Energies are from the Fermi level, and states are counted down to −12 eV, or −17 for Al 3p. A shell may have gaps between its marks, so its centre is a mean and needn't be a level. Weight in a distant band can pull a mark far out, and the centre too.", "Densities of states are of both spins, and are converged to about 5%, except beside narrow peaks and in dips. Those at the Fermi level are averaged over about 0.1 eV, so beside a steep edge they take in its tail.", "The rest of the states lies in shells that aren't named, such as most elements' outer s, or in no orbital, as between the atoms. Most metals' empty p shells aren't projected on, so their neighbours' counts and shares take in part of that weight.", "The empty d shell of Ca is projected on for the shares, and not for the counts.", "The d shell of Ca is wide enough to take in part of the neighbours' states, so its weight at the Fermi level can be too high.", "These states are calculated without spin–orbit coupling, which would split Au 5d."], "values": {"filled_shells": {"Au 5d": {"electrons_per_atom": 9.7, "centre_eV": -5.45, "lower_mark_eV": -6.2, "upper_mark_eV": -4.7}, "Al 3p": {"electrons_per_atom": 3.0, "centre_eV": -2.59, "lower_mark_eV": -6.2, "upper_mark_eV": -0.4}}, "states_at_the_fermi_level_per_eV_per_atom": 0.37, "mean_states_per_eV_per_atom_in_ranges_from_the_fermi_level": {"−1.5 to 0 eV": 0.41, "−0.3 to 0 eV": 0.4, "0 to 0.3 eV": 0.34, "0 to 1.5 eV": 0.31}, "shares_at_the_fermi_level_percent": {"Al 3p": 45, "Ca 3d": 16, "Au 5d": 5, "the rest": 34}, "states_at_the_fermi_level_per_eV_per_atom_of_its_element": {"Ca 3d": 0.42, "Au 5d": 0.064, "Al 3p": 0.57}}, "structure": {"cell": {"a": 4.456, "c": 25.235}, "sites": [["Ca", "3a", 0, 0, 0], ["Mg", "6c", 0, 0, 0.1348], ["Au", "6c", 0, 0, 0.247], ["Al", "6c", 0, 0, 0.4144]], "relaxed_in": "r²SCAN", "starting_structure": "a calculated one from the Alexandria database"}, "ground_state": {"method": "r²SCAN", "program": "our DFT code", "energy_above_hull_meV_per_atom": 27, "magnetic_order": "none"}, "notes_on_the_results": {"notes": ["Within 1.5 eV of the Fermi level the density of states, per eV and atom and averaged over about 0.1 eV, is highest (0.45) at −1.00 eV. It stays above half of that from −2.53 to +1.23 eV, which reaches beyond those 1.5 eV. Within 1.5 eV of the Fermi level it is lowest (0.15) at the upper end of that range."]}, "run_times": {"this_property": ["Our DFT code, r²SCAN single point with density of states, 2 runs (7 atoms, 9×9×9 k-mesh, 17×17×17 k-mesh for the density of states): 19 to 21 s each on 16 vCPUs (AMD EPYC).", "Of these, the runs added for the analysis of the shells (methods run: r²SCAN) used 5.1 vCPU-minutes.", "Of these, the runs added for the analysis of the Fermi level (methods run: r²SCAN) used 5.6 vCPU-minutes.", "A calculation may also rest on runs that weren't added for it."]}}